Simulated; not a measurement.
{"formula": "Li2La2Si3", "space_group": "Cmcm", "property": "Seebeck coefficient against doping and temperature", "of": {"carriers": "electrons"}, "method": {"name": "Boltzmann equation at a constant relaxation time, on HSE06's bands with spin–orbit coupling, as our own script fitted them to its levels and r²SCAN's", "program": "The DFT code and BoltzTraP2 26.3.1", "known_error": "In our tests on five undoped semimetals at 300 K, it had the wrong sign in two, and missed the measured coefficients by 8 to 79 μV/K, while it gave another, Fe₂VAl, a false gap of about 1 eV. In later tests with the DFT code on ScAs and WSi₂, whose bands overlap by over 1 eV, it had the right signs, and missed their small coefficients by up to 7 μV/K. Our only test on a doped crystal whose bands overlap by over 0.1 eV in r²SCAN was Cu₃SbSe₄, which is really a semiconductor, and there it missed measured coefficients by up to 370 μV/K."}, "notes": ["BoltzTraP2 interpolated the bands from 663 k-points that symmetry leaves distinct, and misses further points near the edges by about 5 meV.", "Each mass is that of one parabolic band with as many electrons and the same conductivity or Seebeck coefficient. Those are of the electrons alone, and count the undoped crystal's own among them.", "The values without an axis are for grains of all orientations side by side.", "While one sign of carrier conducts, the coefficient depends on how the relaxation time changes with energy, and not on its length. The second set of values has scattering in proportion to the density of states, which in doped crystals missed measurements by more, nearly always falling short, and sometimes had the wrong sign. Among undoped semimetals it had the measured sign in CoSi, NbP, NbAs, TaAs and ScAs, but on r²SCAN's bands not in Fe₂VAl.", "Doping only moves the Fermi level in the static crystal's bands, which is crude at 10²¹ per cm³. Phonon drag and polarons are left out, and whether the crystal can be so doped or so heated isn't calculated."], "caution": "Some of these results are doubtful; see the notes after them.", "values": {"net_doping_per_cm3": [1e+18, 1e+19, 1e+20, 1e+21], "seebeck_coefficient_microvolt_per_K": {"300 K": [-14, -15, -23, -28], "600 K": [-14, -15, -23, -42], "900 K": [-12, -13, -19, -42]}, "seebeck_coefficient_with_scattering_by_density_of_states_microvolt_per_K": {"300 K": [12, 12, 12, -2], "600 K": [18, 18, 18, 4], "900 K": [18, 18, 18, 10]}, "seebeck_coefficient_by_axis_microvolt_per_K": {"a": {"300 K": [-20, -20, -27, -29], "600 K": [-25, -26, -33, -45], "900 K": [-24, -25, -30, -49]}, "b": {"300 K": [-1, -4, -25, -35], "600 K": [4, 2, -13, -56], "900 K": [-2, -3, -11, -57]}, "c": {"300 K": [-12, -13, -17, -24], "600 K": [-10, -11, -17, -32], "900 K": [-5, -6, -10, -29]}}, "conductivity_over_relaxation_time_1e18_per_ohm_m_s": {"300 K": [50, 51, 53, 93], "600 K": [59, 59, 60, 88], "900 K": [67, 67, 68, 86]}, "conductivity_over_relaxation_time_by_axis_1e18_per_ohm_m_s": {"a": {"300 K": [63, 64, 68, 120], "600 K": [73, 73, 75, 120], "900 K": [82, 82, 84, 110]}, "b": {"300 K": [20, 20, 21, 49], "600 K": [28, 28, 28, 45], "900 K": [35, 35, 35, 46]}, "c": {"300 K": [68, 68, 71, 110], "600 K": [75, 75, 77, 100], "900 K": [84, 84, 84, 100]}}, "undoped_seebeck_coefficient_microvolt_per_K": {"300 K": -14, "600 K": -14, "900 K": -12}, "undoped_seebeck_coefficient_with_scattering_by_density_of_states_microvolt_per_K": {"300 K": 12, "600 K": 18, "900 K": 18}, "undoped_seebeck_coefficient_by_axis_microvolt_per_K": {"a": {"300 K": -19, "600 K": -25, "900 K": -24}, "b": {"300 K": -1, "600 K": 4, "900 K": -2}, "c": {"300 K": -12, "600 K": -10, "900 K": -5}}, "undoped_conductivity_over_relaxation_time_1e18_per_ohm_m_s": {"300 K": 50, "600 K": 59, "900 K": 67}, "undoped_conductivity_over_relaxation_time_by_axis_1e18_per_ohm_m_s": {"a": {"300 K": 63, "600 K": 73, "900 K": 82}, "b": {"300 K": 20, "600 K": 28, "900 K": 35}, "c": {"300 K": 68, "600 K": 75, "900 K": 84}}, "undoped_carriers_of_each_sign_per_cm3": {"300 K": 1.5e+20, "600 K": 2.3e+20, "900 K": 3.4e+20}, "fermi_level_above_the_conduction_band_bottom_eV": {"300 K": [0.16, 0.17, 0.19, 0.31], "600 K": [0.15, 0.16, 0.17, 0.3], "900 K": [0.14, 0.15, 0.16, 0.29]}, "conductivity_mass_in_electron_masses": {"300 K": [0.16, 0.16, 0.17, 0.31], "600 K": [0.22, 0.22, 0.23, 0.35], "900 K": [0.29, 0.29, 0.3, 0.41]}, "seebeck_mass_in_electron_masses": {"300 K": [0.93, 0.93, 1.0, 1.1], "600 K": [1.0, 1.0, 1.1, 1.1], "900 K": [1.0, 1.0, 1.1, 1.0]}, "highest_power_factor_over_relaxation_time_1e10_W_per_m_K2_s": {"300 K": 9.1, "600 K": 16, "900 K": 15}, "doping_at_that_power_factor_per_cm3": {"300 K": 7e+20, "600 K": 8e+20, "900 K": 1e+21}, "seebeck_coefficient_at_that_power_factor_microvolt_per_K": {"300 K": -34, "600 K": -44, "900 K": -42}, "overlap_of_these_bands_eV": 0.35}, "structure": {"cell": {"a": 4.524, "b": 18.851, "c": 6.927}, "sites": [["Li", "8f", 0, 0.1878, 0.0605], ["La", "4c", 0, 0.3396, 0.25], ["La", "4c", 0, 0.5524, 0.25], ["Si", "4c", 0, 0.7196, 0.25], ["Si", "8f", 0, 0.0563, 0.578]], "relaxed_in": "r²SCAN", "starting_structure": "a calculated one from the Materials Project"}, "ground_state": {"method": "r²SCAN", "program": "dft", "energy_above_hull_meV_per_atom": 0, "magnetic_order": "none"}, "notes_on_the_results": {"notes": ["The bands are r²SCAN's, corrected by a fit to HSE06's own levels at 66 k-points. Near the edges the fit misses a point that is left out of it by about 28 meV, on average.", "The bands have an overlap of 0.35 eV, against an overlap of 0.31 eV in r²SCAN with spin–orbit coupling. A narrow gap or an overlap can change much with the method, and these results with it. HSE06 places f bands only roughly, so these results would be unreliable if the narrow f bands of La lay near a band edge, which this calculation doesn't tell.", "Within 0.3 eV of their bottom, the conduction bands have minima at a point near k = (0.11, 0.89, 0.47) (2 valleys, shared by 2 bands, 0.01 eV higher), at a point near k = (0, 0, 0.47) (2 valleys, 0.09 eV higher), at a point near k = (0.12, 1, 0.08) (2 valleys, 0.13 eV higher), at a point near k = (0, 0.79, 0.23) (4 valleys, 0.22 eV higher) and further off at other points. Here k is in the reciprocal axes of the conventional cell. Near the valence band's top the fit misses one of HSE06's own levels by 28 meV. Valleys with a barrier of under 15 meV between them count as one.", "If the real crystal has a gap, even HSE06 may leave it too narrow or closed, since the structure was relaxed without one, which can move the bonds that set it.", "The undoped crystal's own electrons and holes change the coefficient by 10 μV/K or more up to 10²⁰ per cm³ at 300 K, up to 10²¹ at 600 K and up to 10²¹ at 900 K, and the second set's often at heavier doping and lower temperature too. Those values hang on the overlap, and on giving electrons and holes the same relaxation time.", "The undoped values hang on the overlap, and the coefficient above all on the assumption that electrons and holes have the same relaxation time. At 300, 600 and 900 K the two sets disagree even in its sign, so the bands alone don't settle it.", "The highest power factor is sought among the dopings of 10¹⁷ to 10²¹ per cm³ that give the coefficient the carriers' own sign, and leave the Fermi level within 0.5 eV of the overlap. At 900 K it is still rising at one of those limits. At 300, 600 and 900 K its coefficient is under 100 μV/K in size, so the carriers' own conduction of heat would leave a poor thermoelectric."]}, "run_times": {"this_property": ["r²SCAN+SOC single point with band energies, 9 runs (14 atoms, 162 k-points): from 16 s (bands at 12 k-points) to 81 s (bands at 127 k-points) on 16 vCPUs (Intel Xeon), summing to 6.6 min.", "Gaussian-process model of a hybrid's correction to the bands, 5 runs: 2 to 3 s each on 4 vCPUs, summing to 14 s.", "HSE06+SOC single point with band energies, 4 runs (14 atoms, 36 k-points, light settings): from 2.8 min to 4.0 min (both of those: bands at 12 k-points) on 16 vCPUs, summing to 13 min.", "BoltzTraP2, band interpolation and Boltzmann transport (14 atoms, 11 bands, 663 irreducible k-points): 13 s on 4 vCPUs (Intel Xeon).", "BoltzTraP2, band interpolation and search for valleys (14 atoms, 11 bands, 663 irreducible k-points): 11 s on 4 vCPUs (Intel Xeon).", "Together these used 5.3 vCPU-hours."]}}